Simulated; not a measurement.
{"formula": "Ca2YHfBi4", "space_group": "P2/m", "property": "orbital make-up of the electronic states", "method": {"name": "r²SCAN+rVV10, with Löwdin's projections of the states", "program": "our DFT code", "known_error": "In our tests on 61 crystals, our DFT code and VASP agreed within 0.05 eV on a centre and 1 point on a share nine times in ten, but another choice of orbitals often changes a share by 10 to 60% of itself, and typically moves a centre by 0.1 eV, or by 0.3 for an early metal's d and 0.7 for a metal's p."}, "notes": ["Our DFT code projects the states on free atoms' orbitals, made orthogonal by Löwdin's method, and our own script averages over energy, so counts and shares are approximate.", "A shell's centre is the mean energy of the middle 80% of its filled states, over all its element's atoms, and its marks are the means around their 10% and 90% points. Its count includes its share of the bonds, so a formally empty shell has one too.", "Energies are from the Fermi level, and states are counted down to −17 eV. A shell may have gaps between its marks, so its centre is a mean and needn't be a level. Weight in a distant band can pull a mark far out, and the centre too.", "Densities of states are of both spins, and are converged to about 5%, except beside narrow peaks and in dips. Those at the Fermi level are averaged over about 0.1 eV, so beside a steep edge they take in its tail.", "The rest of the states lies in shells that aren't named, such as most elements' outer s, or in no orbital, as between the atoms. Most metals' empty p shells aren't projected on, so their neighbours' counts and shares take in part of that weight.", "The empty d shell of Ca is projected on for the shares, and not for the counts.", "The d shells of Ca and Y are wide enough to take in part of the neighbours' states, so their weight in the filled states and at the Fermi level can be too high.", "These states are calculated without spin–orbit coupling, which would split Bi 6p and Hf 5d."], "values": {"filled_shells": {"Y 4d": {"electrons_per_atom": 2.0, "centre_eV": null, "lower_mark_eV": null, "upper_mark_eV": -0.6}, "Hf 5d": {"electrons_per_atom": 2.7, "centre_eV": null, "lower_mark_eV": null, "upper_mark_eV": -0.8}, "Bi 6s": {"electrons_per_atom": 1.7, "centre_eV": -10.35, "lower_mark_eV": -10.9, "upper_mark_eV": -9.1}, "Bi 6p": {"electrons_per_atom": 4.1, "centre_eV": -1.76, "lower_mark_eV": -3.3, "upper_mark_eV": -0.5}}, "states_at_the_fermi_level_per_eV_per_atom": 0.28, "mean_states_per_eV_per_atom_in_ranges_from_the_fermi_level": {"−1.5 to 0 eV": 0.87, "−0.3 to 0 eV": 0.36, "0 to 0.3 eV": 0.22, "0 to 1.5 eV": 0.23}, "shares_at_the_fermi_level_percent": {"Bi 6p": 66, "Ca 3d": 13, "Hf 5d": 9, "Y 4d": 9, "Bi 6s": 1, "the rest": 3}, "states_at_the_fermi_level_per_eV_per_atom_of_its_element": {"Ca 3d": 0.14, "Y 4d": 0.19, "Hf 5d": 0.2, "Bi 6s": 0.003, "Bi 6p": 0.37}}, "structure": {"cell": {"a": 7.583, "b": 4.346, "c": 7.883, "beta": 108.34}, "sites": [["Ca", "1a", 0, 0, 0], ["Ca", "1e", 0.5, 0.5, 0], ["Y", "1f", 0, 0.5, 0.5], ["Hf", "1g", 0.5, 0, 0.5], ["Bi", "2m", 0.2569, 0, 0.7356], ["Bi", "2n", 0.2682, 0.5, 0.2708]], "relaxed_in": "r²SCAN+rVV10", "starting_structure": "a calculated one from the Alexandria database"}, "ground_state": {"method": "r²SCAN+rVV10", "program": "our DFT code", "energy_above_hull_meV_per_atom": 26, "magnetic_order": "none"}, "notes_on_the_results": {"notes": ["Part of Y 4d lies far down, among the s bands, which pull its lower mark down to −8.2 eV, and can pull its centre too, which comes out at −1.97 eV, so neither is given as a value.", "Part of Hf 5d lies far down, among the s bands, which pull its lower mark down to −6.9 eV, and can pull its centre too, which comes out at −1.94 eV, so neither is given as a value.", "Within 1.5 eV of the Fermi level the density of states, per eV and atom and averaged over about 0.1 eV, is highest (1.49) at −1.45 eV. It stays above half of that from −1.93 to −0.48 eV, which reaches beyond those 1.5 eV. Within 1.5 eV of the Fermi level it is lowest (0.11) at +0.65 eV."]}, "run_times": {"this_property": ["Our DFT code, r²SCAN+rVV10 single point with density of states, 2 runs (8 atoms, 200 k-points, 1,215-point k-mesh for the density of states): 40 to 44 s each on 16 vCPUs (AMD EPYC).", "Of these, the runs added for the analysis of the shells (methods run: r²SCAN+rVV10) used 11 vCPU-minutes.", "Of these, the runs added for the analysis of the Fermi level (methods run: r²SCAN+rVV10) used 12 vCPU-minutes.", "A calculation may also rest on runs that weren't added for it."]}}